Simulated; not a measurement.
{"series": "Loss of Me from BiMeZ2 as a radical, in the gas", "what_changes": "the ligand Z, which stays", "about": "These values are gathered from the members' own records, and the series may have further members that aren't given here. A pair of members is compared in the methods that have both. The methods disagree on it if two put it in opposite orders, each by more than any stated margin, and it's otherwise too close to tell if one is within that margin. Signs are counted likewise. A percentage is null where the mean size is within the margin. Agreement between methods doesn't show that they're right.", "quantities": [{"quantity": "the reaction's enthalpy at 298 K, in kJ/mol", "methods_and_checks": ["Single points, in Gaussian bases, on PBE0-D3(BJ) structures, with shared vibrational and spin–orbit terms. CCSD(T) is in a triple-zeta basis, with MP2's correction to quadruple zeta. A member may never have been made. The check that follows covers only the members that are marked as within it. On 36 measured main-group bond enthalpies (nearly all to H, halogens or alkyls, and none of them to Ga or In), ωB97M-V is off by a mean of 10 kJ/mol (3.1%), and passes the marks that were set beforehand."], "members": [{"member": "BiH2Me (Z = H)", "ωB97M-V": 202.8, "PBE0-D3(BJ)": 202.2, "r²SCAN-D4": 185.7, "ωB97M(2)": 208.4, "CCSD(T)": 203.8}, {"member": "BiMe3 (Z = Me)", "ωB97M-V": 213.4, "PBE0-D3(BJ)": 211.0, "r²SCAN-D4": 195.4, "ωB97M(2)": 219.3, "CCSD(T)": 214.6}, {"member": "BiMeCl2 (Z = Cl)", "ωB97M-V": 208.7, "PBE0-D3(BJ)": 207.1, "r²SCAN-D4": 192.5, "ωB97M(2)": 215.3, "CCSD(T)": 211.3}], "agreement": {"margin": 4.0, "all methods": {"on_each_member's_sign": {"agree": 3, "disagree": 0}, "on_each_pair's_order": {"agree": 2, "disagree": 0, "too_close_to_tell": 1}}, "PBE0-D3(BJ) against ωB97M-V": {"on_each_member's_sign": {"agree": 3, "disagree": 0}, "on_each_pair's_order": {"agree": 2, "disagree": 0, "too_close_to_tell": 1}, "mean_difference": -1.53, "mean_absolute_difference_as_percent_of_the_mean_size": 0.7, "mean_absolute_difference_in_changes_between_members_as_percent_of_their_mean_size": 17.0}, "r²SCAN-D4 against ωB97M-V": {"on_each_member's_sign": {"agree": 3, "disagree": 0}, "on_each_pair's_order": {"agree": 2, "disagree": 0, "too_close_to_tell": 1}, "mean_difference": -17.1, "mean_absolute_difference_as_percent_of_the_mean_size": 8.2, "mean_absolute_difference_in_changes_between_members_as_percent_of_their_mean_size": 17.0}, "ωB97M(2) against ωB97M-V": {"on_each_member's_sign": {"agree": 3, "disagree": 0}, "on_each_pair's_order": {"agree": 2, "disagree": 0, "too_close_to_tell": 1}, "mean_difference": 6.03, "mean_absolute_difference_as_percent_of_the_mean_size": 2.9, "mean_absolute_difference_in_changes_between_members_as_percent_of_their_mean_size": 9.4}, "CCSD(T) against ωB97M-V": {"on_each_member's_sign": {"agree": 3, "disagree": 0}, "on_each_pair's_order": {"agree": 2, "disagree": 0, "too_close_to_tell": 1}, "mean_difference": 1.6, "mean_absolute_difference_as_percent_of_the_mean_size": 0.8, "mean_absolute_difference_in_changes_between_members_as_percent_of_their_mean_size": 15.1}}}, {"quantity": "the length of the bond that breaks, in Å", "methods_and_checks": ["Relaxed in PBE0-D3(BJ), in the DFT code. On 33 measured gas-phase bond lengths, PBE0-D3(BJ) is off by a mean of 0.009 Å (0.5%), and passes the marks that were set beforehand."], "members": [{"member": "BiH2Me (Z = H)", "PBE0-D3(BJ)": 2.255}, {"member": "BiMe3 (Z = Me)", "PBE0-D3(BJ)": 2.251}, {"member": "BiMeCl2 (Z = Cl)", "PBE0-D3(BJ)": 2.228}]}]}